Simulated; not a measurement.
{"material": "amorphous Hf₄₅Si₂₈Mg₁₈Ti₉ oxide", "nominal_atomic_percent": {"Hf": 15.96, "Mg": 6.38, "O": 64.54, "Si": 9.93, "Ti": 3.19}, "how_its_cells_were_made": "The learned potential PET-MAD-S 1.6 cooled 6 melts of about 100 atoms (starting temperature 4200 to 4500 K) at 93 to 99 K/ps, with its pressure corrected to DFT's, to 45% of their starting temperature, and then to 300 K in a few ps. VASP, in r²SCAN+rVV10 without spin, then relaxed each glass's atoms and volume at 0 K. Springs kept the hot anions from pairing. So fast a quench leaves more disorder than a real glass has, and the composition may really crystallise or unmix.", "cells": 6, "density": {"method": "The volume that VASP's r²SCAN+rVV10 gave after the learned potential's quench.", "known_error": "It was 4% from the measured density (root mean square) in 45 oxide glasses and dense films.", "g_per_cm3": 6.05}, "thermal_conductivity": {"method": "Calculated by the harmonic theory of Allen and Feldman, in r²SCAN+rVV10 without spin, by our plane-wave PAW DFT code. That relaxed each cell's atoms again at its volume, to 0.003 eV/Å, and found its force constants by perturbation theory, at 500 eV and Γ. They were interpolated to 4×4×4 wavevectors, with the long-ranged forces of the Born charges. A mode's diffusivity sums its couplings to the others by the heat flux, and we gave that sum's delta function a Gaussian's standard deviation of 1.2 to 1.3 meV, which is four spacings of the lower half of the modes. The modes have Bose–Einstein statistics, and the structure is frozen at every temperature. Anharmonicity, the long free paths of sound waves, any electrons' heat and a film's interfaces are left out.", "known_error": "It usually reads low, and it failed its check on films. For about 55 bulk oxide glasses at room temperature, it gave a median 0.8 of the measured value, and 0.65 to 1.1 for eight in ten. About a quarter of those were measured as diffusivities, which we multiplied by our own heat capacities. For 19 oxide and nitride films the median was 0.8 too, but that range was 0.5 to 1.6, and it predicted the changes between one laboratory's films no better than assuming none. In–Zn and In–Ga–Zn oxides read 0.45 to 0.75, and no oxide of Hf or Zr could be checked. Other temperatures are nearly unchecked, and the cold values can be much lower still, as Si₃N₄'s was at 100 K.", "numerical_tests": "In tests on three to fourteen oxide cells each, other k-points, a higher cutoff or HSE06 moved the value at 300 K by under 2%. Twice the atoms moved Al₂O₃'s by 2%, and SiO₂'s by −1 ± 8%. VASP's force constants, with our own sum, agreed within 3% in two cells.", "cautions": ["Some of these results are doubtful; see the notes after them."], "at_300_k_w_per_m_k": 0.765, "its_standard_error_over_the_cells": 0.02, "by_cell_at_300_k_w_per_m_k": {"1": 0.713, "2": 0.803, "3": 0.71, "4": 0.806, "5": 0.796, "6": 0.761}, "thermal_diffusivity_at_300_k_mm2_per_s": 0.323, "by_temperature_w_per_m_k": {"100 K": 0.37, "150 K": 0.517, "200 K": 0.627, "250 K": 0.706, "300 K": 0.765, "400 K": 0.841, "500 K": 0.886, "600 K": 0.914}, "notes_on_the_results": {"cautions": ["In cell 2, some interpolated modes away from Γ are imaginary, and are left out."]}}, "minimum_thermal_conductivity": {"method": "Cahill and Pohl's formula, for comparison, with the speeds of sound from Voigt's averages of VASP's r²SCAN+rVV10 elastic constants. For those a learned potential proposed how the ions follow a strain.", "known_error": "For about 75 oxides and nitrides, the value at 300 K was a median 1.0 times the measured one, and 0.7 to 1.6 for eight in ten. Such cells' Young's moduli average about a fifth under the measured ones, so the speeds are probably a tenth low.", "longitudinal_and_transverse_speeds_km_per_s": [5.06, 2.72], "at_300_k_w_per_m_k": 0.98, "at_high_temperature_w_per_m_k": 1.1}, "thermodynamics": {"method": "Our harmonic sums over the same r²SCAN+rVV10 modes of our DFT code, at constant volume.", "known_error": "They weren't checked against measurements. They leave out anharmonicity, expansion, the glass transition and the configurational entropy.", "heat_capacity_j_per_g_k": {"100 K": 0.152, "150 K": 0.234, "200 K": 0.3, "250 K": 0.351, "300 K": 0.391, "400 K": 0.445, "500 K": 0.478, "600 K": 0.499}, "vibrational_entropy_at_300_k_j_per_k_and_mole_of_atoms": 17.7, "zero_point_energy_mev_per_atom": 79.8}, "vibrations": {"method": "Our sums over the same harmonic r²SCAN+rVV10 modes and Allen–Feldman diffusivities of our DFT code, with the cells pooled. A participation ratio is 1 where all atoms share a mode's energy equally.", "known_error": "They weren't checked against measurements. In four cells of various glasses, VASP's wavenumbers agreed within about 5 cm⁻¹ (root mean square). So small a cell describes the lowest band poorly, and overstates a localised mode's participation ratio.", "columns": ["per cent of the modes", "their mean diffusivity in mm²/s", "per cent of the conductivity at 300 K", "their mean participation ratio at Γ", "per cent of the infrared intensity at Γ, by the Born charges of every cell"], "by_wavenumber_per_cm": {"0 to 100": [7.8, 0.582, 19.8, 0.2, 0.6], "100 to 200": [15.7, 0.366, 24.3, 0.32, 3.8], "200 to 300": [15.0, 0.307, 18.1, 0.4, 8.7], "300 to 400": [14.2, 0.286, 14.2, 0.37, 13.6], "400 to 500": [12.8, 0.251, 9.8, 0.33, 15.4], "500 to 600": [10.7, 0.252, 6.9, 0.29, 15.2], "600 to 700": [6.5, 0.263, 3.6, 0.23, 8.8], "700 to 800": [4.3, 0.177, 1.3, 0.14, 5.7], "800 to 900": [4.2, 0.12, 0.7, 0.09, 8.7], "900 to 1000": [5.0, 0.16, 0.8, 0.12, 10.8], "1000 to 1100": [3.0, 0.192, 0.4, 0.1, 6.9], "1100 to 1200": [0.6, 0.101, 0.0, 0.03, 1.6]}}, "dielectric_response": {"method": "Perturbation theory in r²SCAN+rVV10 by our DFT code, on a shifted 2×2×2 mesh, with the ions' part from the harmonic modes at Γ. One soft mode can dominate that part in a cell, so these are medians over every cell.", "known_error": "These weren't themselves checked against measurements. In 356 oxide cells both constants were a median 2% above those of a method in VASP, whose static constant erred by about 25% against measured oxides. That one was 1.6 to 1.8 times too high for five of nine films with much La or Zr, and only 0.4 to 0.6 of the four highest measured constants, those of Nb₂O₅, SrTa₂O₆, LaLuO₃ and a bismuth borate.", "electronic_dielectric_constant": 3.55, "static_dielectric_constant": 13.4, "mean_born_charges_e": {"Hf": 4.82, "Mg": 2.19, "O": -2.16, "Si": 3.49, "Ti": 4.36}}, "run_times": ["r²SCAN+rVV10 relaxation, perturbation theory with a field and Allen–Feldman sums in our DFT code, 6 runs (99 to 102 atoms): 597 to 787 s each on 16 vCPUs (AMD EPYC)."]}